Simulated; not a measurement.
{"formula": "Ag6PdF12", "space_group": "R-3", "property": "magnetocrystalline anisotropy and orbital moments", "method": {"name": "r²SCAN with spin–orbit coupling, by second variation with a local stand-in for r²SCAN's exchange–correlation kernel in the spins' response", "program": "dft", "known_error": "On 20 ferromagnetic metals in our tests, given their measured structures and orders, it had the measured easy direction for 15 and the anisotropy constant within a factor of two for 10, but another order can reverse its sign."}, "notes": ["These values belong to the calculated collinear order, which may well not be the real one, and another order would have others.", "The finest k-mesh has 1,280 points, with 155 empty bands and a smearing of 0.1 eV.", "An element's sites are numbered as they come in the structure.", "The remaining notes are on the crystal's structure and ground state.", "Without a U, r²SCAN can turn an insulating oxide or halide with moments into a metal.", "r²SCAN can give a metal moments that are too large, or that the real one lacks, and can choose the wrong order."], "structure": {"cell": {"a": 10.103, "c": 9.454}, "sites": [["Ag", "18f", 0.044, 0.2507, 0.6516], ["Pd", "3a", 0, 0, 0], ["F", "18f", 0.0194, 0.233, 0.4007], ["F", "18f", 0.0534, 0.1802, 0.8841]], "relaxed_in": "r²SCAN", "starting_structure": "a calculated one from the Alexandria database"}, "values": {"anisotropy_constant_MJ_per_m3": null}, "ground_state": {"method": "r²SCAN", "program": "dft", "energy_above_hull_meV_per_atom": 3, "magnetic_order": "ferromagnetic"}, "notes_on_the_results": {"notes": ["None of the figures below is given as a value, since it is an oxide or a halide that comes out as a metal, which is often false and then spoils the anisotropy.", "Spin–orbit coupling is added to the collinear state by second variation. In r²SCAN the spin moments within atomic spheres are Ag 0.23, Pd −0.07, F1 0.10 μB. The net spin moment gives μ₀M = 0.08 T.", "The easy axis comes out as c. Spins at right angles to it, along a, cost 0.030 meV per magnetic atom more, so K = 0.105 MJ/m³, to within about 0.268 from the k-points and their smearing.", "Orbital moments within atomic spheres, in second variation, with the spins along c and then along a, and positive where parallel to the atom's spin: Ag 0.070 and 0.063; Pd 0.007 and 0.008; F1 −0.009 and −0.006 μB.", "The remaining notes are on the crystal's structure and ground state.", "The ground state's Fermi level lies about 0.3 eV below a gap of about 0.6 eV, with 2 holes between them for every 19 atoms."]}, "run_times": {"this_property": ["r²SCAN single point with force-theorem magnetic anisotropy, 2 runs (19 atoms, 160 k-points, spin-polarised): 63 s and 4.1 min (1,280-point k-mesh for the non-self-consistent bands) on 16 vCPUs (AMD EPYC).", "pymatgen, Ewald sums of magnetic dipoles: 2 s on 4 vCPUs (AMD EPYC).", "Together these used 83 vCPU-minutes."]}}